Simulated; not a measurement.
{"formula": "La2Fe2Si2C", "space_group": "C2/m", "property": "surface energy and work function", "of": {"face": "(2 0 -1)", "termination": "Si, with Fe at 0.49 Å beneath it as cut"}, "method": {"name": "r²SCAN on a slab", "program": "dft", "known_error": "In our r²SCAN tests on four faces of Fe and Ni, work functions were 0.25 to 1.0 eV too low, and Fe's mean surface energy matched measurement; other magnets' are untested."}, "notes": ["The slab was started in the crystal's magnetic order, and no other was tried at the face.", "The surface stress is rough: in our test on one face of a metal, it went from 0.8 to 1.9 N/m with the mesh and the thickness.", "The moments are sizes, for each element's outermost atoms, however deep those lie. Each is within a sphere whose radius is about 0.4 of its atom's shortest bond, so a change in that bond at the face changes the value by that alone.", "The cut breaks 17.2 La–Si (3.20 to 3.25 Å), 8.6 Fe–Si (2.36 Å), 8.6 La–Fe (3.36 Å) and 4.3 La–La (3.81 Å) bonds per nm², for the two new faces together.", "The slab is bare and stoichiometric. A learned potential (PET-OMat) chose its cut and starting positions, from which r²SCAN relaxed it. A reconstruction may have been missed, and no other thickness was tried.", "The remaining notes are on the crystal's structure and ground state.", "r²SCAN can give a metal moments that are too large, or that the real one lacks, and can choose the wrong order."], "caution": "The crystal's structure or ground state is in some doubt; see the notes after the results.", "structure": {"cell": {"a": 11.236, "b": 4.085, "c": 7.198, "beta": 128.99}, "sites": [["La", "4i", 0.4443, 0, 0.7014], ["Fe", "4i", 0.19, 0, 0.0863], ["Si", "4i", 0.1864, 0, 0.7555], ["C", "2a", 0, 0, 0]], "relaxed_in": "r²SCAN", "starting_structure": "a calculated one from the Materials Project", "slab": {"atoms": 28, "thickness_A": 11.0, "surface_cell": {"a": 6.06, "b": 8.17, "gamma": 70.2}}}, "values": {"surface_energy_J_per_m2": 1.46, "work_function_eV": 4.44, "tensile_surface_stress_averaged_over_directions_N_per_m": 0.1, "outer_atoms_move_out_from_slab_middle_A": {"Si": -0.05}, "moment_within_spheres_of_topmost_atoms_μB": {"Fe": 1.76}, "their_moment_within_spheres_in_the_crystal_μB": {"Fe": 1.68}}, "ground_state": {"method": "r²SCAN", "program": "dft", "energy_above_hull_meV_per_atom": 0, "magnetic_order": "antiferromagnetic"}, "notes_on_the_results": {"notes": ["The remaining notes are on the crystal's structure and ground state.", "In its magnetic order, a distortion strains the crystal by up to 0.6% and shifts atoms by up to 0.04 Å, which is averaged out in the structure that is given."]}, "run_times": {"this_property": ["The learned potential PET-OMat, first guess at the structure, which DFT may not use (14 atoms): 9 s on 4 vCPUs (Intel Xeon).", "The learned potential PET-OMat, screening and relaxations of candidate slabs, 4 runs: from 51 s (at most 96 atoms, 1 face) to 4.3 min (at most 96 atoms, 14 faces) on 16 vCPUs (AMD EPYC), summing to 7.4 min.", "r²SCAN relaxation in a fixed cell, 4 runs (spin-polarised, cell with vacuum): from 71 s (28 atoms, 35 k-points, 4 steps) to 10 min (42 atoms, 30 k-points, 8 steps) on 16 vCPUs (AMD EPYC), summing to 17 min.", "r²SCAN single point, 7 runs (spin-polarised): from 65 s (14 atoms, 840 k-points) to 5.0 min (42 atoms, 56 k-points, cell with vacuum) on 16 vCPUs (AMD EPYC), summing to 15 min.", "r²SCAN relaxation in a fixed cell, unfinished (84 atoms, 15 k-points, spin-polarised, cell with vacuum): 9.4 h on 16 vCPUs (AMD EPYC).", "Together these used 161 vCPU-hours.", "These runs were for 5 cuts of its faces together."]}}